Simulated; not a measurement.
{"material": "Pnma TiSi(110) on Cmcm ZrSi₂(001)", "family": "joints between two conductors", "design": {"substrate": "ZrSi2", "film": "TiSi", "fit": 1}, "method": "One abrupt interface between two stoichiometric slabs in vacuum, at 0 K, with the film strained to the substrate. Indices are on the axes of each space group's standard setting. Each crystal was relaxed beforehand in r²SCAN+rVV10 in VASP. The learned potential PET-MAD ranked its faces and endings, and with D3 chose the arrangement, and but for magnetic metals and some other magnets set the film's thinning and inner displacements and each slab's far face, which DFT holds as they are. r²SCAN+rVV10 in our DFT code (PAW, 480 eV, dipole correction) relaxed up to 6 Å on each side of the interface, and the same atoms of each slab alone, for up to three pairs of endings. The values are those of the pair with the highest work of separation less the cost of its two cuts, which is the potential's less what the bare slabs gain in DFT.", "check_against_measurements": {"summary": "The works were compared with published values for 30 pairs. The 6 pairs of solid elements, whose values rest on estimated surface energies, were 0.27 J/m² off (root mean square), but the 24 of a metal on a carbide, nitride or boride, mostly measured as liquid drops and then raised by 28% (the median by which the solid metals' calculated surface energies exceed their liquids' measured surface tensions), were 1.3 J/m² too high on average, and their differences hardly beat predicting none (1.15 against 1.26 J/m²). The work functions of 41 faces, nearly all of elements, were 0.31 eV off, and 0.11 eV too low on average. Works between other compounds, and the distance, are unchecked. About a fifth of the library was added after this comparison: most of its magnets, ordered alloys and semimetals, every crystal of over 24 atoms, and those with Pr, Nd or a noble gas.", "properties": {"work of separation": {"bar": "missed, with an error in a change of 1.18 J/m², against a bar of 0.45 and 1.44 for predicting no change", "least_change_taken_as_resolved": "1.45 J/m²"}, "contact potential": {"bar": "missed, with an error in a change of 0.41 eV, against a bar of 0.30 and 0.82 for predicting no change", "least_change_taken_as_resolved": "0.45 eV"}}}, "warnings": ["Nothing tests how far the two crystals would react in time, or whether this interface could be grown. Other faces, endings or oxygen contents can give very different values."], "substrate": {"formula": "ZrSi2", "space_group": "Cmcm", "lattice_lengths_A": [3.682, 14.811, 3.664], "face": "(001)", "cells_in_the_ending": 1, "outer_planes_before_relaxing": "ZrSi₂, ZrSi₂ at 1.8 Å", "on_the_relaxed_bare_face": "each element's outermost atom lies at a depth of 0.0 Å for Si and 0.2 Å for Zr", "bare_work_function_eV": 4.4}, "film": {"formula": "TiSi", "space_group": "Pnma", "lattice_lengths_A": [6.5, 3.627, 4.988], "face": "(110)", "cells_in_the_ending": 1, "outer_planes_before_relaxing": "Ti, Si₂ at 0.6 Å, Ti at 1.1 Å, Ti at 1.6 Å", "on_the_relaxed_bare_face": "each element's outermost atom lies at a depth of 0.0 Å for Ti and 0.1 Å for Si", "note": "The lattice lengths are the unstrained crystal's, and the bare levels the strained film's.", "bare_work_function_eV": 4.08}, "fit": "3 cells of TiSi(110) on 4 of ZrSi₂(001), with [1-10] along [100], in 109.1 Å² and 180 atoms; the film is strained by −1.0% and −1.1% in the plane and +0.7% along its normal", "values": {"work_of_separation_J_per_m2": 2.24, "shortest_distance_across_A": 2.34, "contact_potential_eV": -0.32}, "standard_errors": {}, "definitions": {"work_of_separation_J_per_m2": "The energy to part the interface into two relaxed slabs, with the film still strained.", "shortest_distance_across_A": "The shortest distance between an atom of the substrate and one of the film.", "contact_potential_eV": "The film's work function less the substrate's, on the bare faces that join."}, "search": ["the learned potential PET-MAD, with D3's dispersion, relaxed 32 placings of 2 pairs of endings, and has a work of separation of 2.77 J/m² for this one", "ZrSi₂ ends, before relaxing and in one cell of its face, in ZrSi₂, ZrSi₂ at 1.8 Å", "TiSi ends, before relaxing and in one cell of its face, in Ti, Si₂ at 0.6 Å, Ti at 1.1 Å, Ti at 1.6 Å"], "other_endings": ["in the same DFT with TiSi ending in Si, Ti at 0.4 Å, Ti at 0.9 Å, Si₂ at 1.4 Å (the cut goes through a plane of Si₂, and leaves it partly filled, with Si), which ranks 0.09 J/m² behind: contact potential −0.04 eV and work of separation 2.21 J/m², with a bare work function of 4.37 eV for TiSi and Si–Si nearest across (its joined cell's furthest atom, of Si, moved 0.70 Å)"], "bonding": "shortest distance across 2.34 Å (Si–Si, the film's atom first); contacts within 1.17 times their covalent radii and 0.7 Å of both atoms' shortest: Si–Si 5.5 per nm² at 2.34–2.54 Å, Ti–Si 13.8 per nm² at 2.46–2.98 Å, Si–Zr 4.6 per nm² at 2.60–3.01 Å, Ti–Zr 4.6 per nm² at 2.75–3.20 Å", "structure": {"cell_A": [[-7.364, 0.0, 0.0], [0.0, -14.811, 0.0], [0.0, 0.0, 38.4]], "symbols": "Zr Si Si Zr Si Si Zr Si Si Zr Si Si Zr Si Si Zr Si Si Zr Si Si Zr Si Si Zr Si Si Zr Si Si Zr Si Si Zr Si Si Zr Si Si Zr Si Si Zr Si Si Zr Si Si Zr Si Si Zr Si Si Zr Si Si Zr Si Si Zr Si Si Zr Si Si Zr Si Si Zr Si Si Zr Si Si Zr Si Si Zr Si Si Zr Si Si Ti Si Si Ti Ti Si Si Ti Ti Si Si Ti Ti Si Si Ti Ti Si Si Ti Ti Si Si Ti Ti Si Si Ti Ti Si Si Ti Ti Si Si Ti Ti Si Si Ti Ti Si Si Ti Ti Si Si Ti Ti Si Si Ti Ti Si Si Ti Ti Si Si Ti Ti Si Si Ti Ti Si Si Ti Ti Si Si Ti Ti Si Si Ti Ti Si Si Ti Ti Si Si Ti Ti Si Si Ti Ti Si Si Ti Ti Si Si Ti", "substrate_atoms": 84, "positions_from_the_learned_potential_A": [[-1.84, -5.86, 7.19], [-1.84, -0.52, 6.94], [-3.68, -3.79, 7.25], [-3.68, -1.54, 8.86], [-3.68, -6.68, 8.94], [-1.84, -3.7, 8.9], [-1.84, -5.84, 10.78], [-1.84, -0.8, 10.76], [-3.68, -3.69, 10.8], [-3.68, -1.57, 12.59], [-3.68, -6.64, 12.59], [-1.84, -3.7, 12.59], [-1.82, -5.85, 14.42], [-1.85, -0.8, 14.47], [-3.68, -3.69, 14.44], [-3.69, -1.55, 16.41], [-3.71, -6.7, 16.22], [-1.86, -3.71, 16.29], [-1.78, -5.93, 17.83], [-1.76, -0.35, 18.31], [-3.76, -3.84, 17.95], [-7.36, -13.27, 7.19], [-7.36, -7.93, 6.94], [-1.84, -11.19, 7.25], [-1.84, -8.95, 8.86], [-1.84, -14.08, 8.94], [-7.36, -11.11, 8.9], [-7.36, -13.24, 10.78], [-7.36, -8.21, 10.76], [-1.84, -11.1, 10.8], [-1.84, -8.97, 12.59], [-1.84, -14.04, 12.59], [-0.0, -11.11, 12.59], [-0.0, -13.28, 14.41], [-7.34, -8.19, 14.39], [-1.84, -11.1, 14.4], [-1.83, -8.93, 16.19], [-1.94, -14.02, 16.24], [-0.01, -11.06, 16.13], [-7.35, -13.17, 17.81], [-7.32, -8.8, 18.23], [-1.76, -11.03, 17.96], [-5.52, -5.86, 7.19], [-5.52, -0.52, 6.94], [-7.36, -3.79, 7.25], [-7.36, -1.54, 8.86], [-7.36, -6.68, 8.94], [-5.52, -3.7, 8.9], [-5.52, -5.84, 10.78], [-5.52, -0.8, 10.76], [-7.36, -3.69, 10.8], [-0.0, -1.57, 12.59], [-7.36, -6.64, 12.59], [-5.52, -3.7, 12.59], [-5.53, -5.84, 14.42], [-5.53, -0.84, 14.45], [-0.0, -3.69, 14.44], [-0.02, -1.58, 16.39], [-7.26, -6.8, 16.28], [-5.55, -3.74, 16.33], [-5.46, -6.03, 18.16], [-5.57, -0.46, 18.62], [-7.31, -3.93, 18.09], [-3.68, -13.27, 7.19], [-3.68, -7.93, 6.94], [-5.52, -11.19, 7.25], [-5.52, -8.95, 8.86], [-5.52, -14.08, 8.94], [-3.68, -11.11, 8.9], [-3.68, -13.24, 10.78], [-3.68, -8.21, 10.76], [-5.52, -11.1, 10.8], [-5.52, -8.97, 12.59], [-5.52, -14.04, 12.59], [-3.68, -11.11, 12.59], [-3.71, -13.27, 14.39], [-3.68, -8.19, 14.39], [-5.52, -11.13, 14.4], [-5.51, -9.0, 16.2], [-5.52, -14.21, 16.29], [-3.62, -11.03, 16.09], [-3.89, -12.98, 17.92], [-3.79, -8.27, 18.11], [-5.79, -10.82, 18.59], [-5.42, -8.91, 31.46], [-4.61, -6.45, 31.36], [-0.52, -9.06, 31.15], [-7.09, -6.51, 30.49], [-2.61, -10.19, 30.05], [-1.92, -7.67, 29.88], [-5.03, -10.15, 29.37], [-4.3, -7.73, 28.99], [-7.15, -8.99, 28.55], [-6.4, -6.62, 28.08], [-2.2, -9.03, 27.85], [-1.47, -6.51, 27.44], [-4.3, -10.18, 26.93], [-3.57, -7.63, 26.53], [-6.74, -10.11, 26.26], [-6.0, -7.71, 25.84], [-1.5, -8.98, 25.37], [-0.75, -6.59, 24.95], [-3.92, -9.06, 24.68], [-3.19, -6.51, 24.27], [-6.02, -10.18, 23.8], [-5.31, -7.66, 23.41], [-1.06, -10.07, 23.09], [-0.35, -7.67, 22.63], [-3.21, -8.97, 22.22], [-2.48, -6.53, 21.83], [-5.63, -9.02, 21.44], [-4.91, -6.53, 21.26], [-0.4, -10.21, 20.55], [-6.94, -7.46, 20.11], [-3.1, -10.28, 19.85], [-2.06, -7.9, 19.79], [-5.42, -3.97, 31.46], [-4.61, -1.51, 31.36], [-0.52, -4.12, 31.15], [-7.09, -1.57, 30.49], [-2.61, -5.25, 30.05], [-1.92, -2.73, 29.88], [-5.03, -5.21, 29.37], [-4.3, -2.8, 28.99], [-7.15, -4.05, 28.55], [-6.4, -1.68, 28.08], [-2.2, -4.09, 27.85], [-1.47, -1.57, 27.44], [-4.3, -5.24, 26.93], [-3.57, -2.7, 26.53], [-6.74, -5.17, 26.26], [-6.0, -2.78, 25.84], [-1.5, -4.04, 25.37], [-0.75, -1.66, 24.94], [-3.93, -4.12, 24.68], [-3.18, -1.59, 24.22], [-6.04, -5.24, 23.78], [-5.32, -2.73, 23.38], [-1.09, -5.13, 23.1], [-0.36, -2.77, 22.6], [-3.21, -3.99, 22.24], [-2.45, -1.61, 21.69], [-5.6, -4.1, 21.37], [-4.92, -1.6, 21.18], [-0.51, -5.15, 20.6], [-6.9, -2.63, 20.04], [-3.18, -5.12, 19.94], [-2.0, -2.71, 19.4], [-5.42, -13.85, 31.46], [-4.61, -11.38, 31.36], [-0.52, -14.0, 31.15], [-7.09, -11.45, 30.49], [-2.61, -0.31, 30.05], [-1.92, -12.61, 29.88], [-5.03, -0.27, 29.37], [-4.3, -12.67, 28.99], [-7.15, -13.93, 28.55], [-6.4, -11.56, 28.08], [-2.2, -13.97, 27.85], [-1.47, -11.45, 27.44], [-4.3, -0.31, 26.93], [-3.57, -12.57, 26.53], [-6.74, -0.24, 26.26], [-6.0, -12.65, 25.84], [-1.5, -13.92, 25.37], [-0.75, -11.52, 24.97], [-3.92, -14.01, 24.7], [-3.18, -11.45, 24.29], [-6.03, -0.32, 23.81], [-5.29, -12.59, 23.41], [-1.07, -0.24, 23.07], [-0.34, -12.65, 22.7], [-3.17, -13.9, 22.31], [-2.46, -11.47, 21.88], [-5.54, -14.0, 21.5], [-4.86, -11.45, 21.2], [-0.35, -0.28, 20.58], [-6.87, -12.57, 20.29], [-3.43, -0.08, 19.9], [-1.94, -12.78, 19.9]], "relaxed_positions_A": [[-1.84, -5.86, 7.19], [-1.84, -0.52, 6.94], [-3.68, -3.79, 7.25], [-3.68, -1.54, 8.86], [-3.68, -6.68, 8.94], [-1.84, -3.7, 8.9], [-1.84, -5.84, 10.78], [-1.84, -0.8, 10.76], [-3.68, -3.69, 10.8], [-3.68, -1.57, 12.59], [-3.68, -6.64, 12.59], [-1.84, -3.7, 12.59], [-1.83, -5.86, 14.42], [-1.84, -0.8, 14.48], [-3.68, -3.68, 14.45], [-3.68, -1.55, 16.39], [-3.7, -6.7, 16.22], [-1.84, -3.72, 16.3], [-1.8, -5.95, 17.87], [-1.79, -0.38, 18.33], [-3.74, -3.85, 17.96], [-7.36, -13.27, 7.19], [-7.36, -7.93, 6.94], [-1.84, -11.19, 7.25], [-1.84, -8.95, 8.86], [-1.84, -14.08, 8.94], [-7.36, -11.11, 8.9], [-7.36, -13.24, 10.78], [-7.36, -8.21, 10.76], [-1.84, -11.1, 10.8], [-1.84, -8.97, 12.59], [-1.84, -14.04, 12.59], [0.0, -11.11, 12.59], [0.01, -13.29, 14.41], [-7.35, -8.16, 14.4], [-1.84, -11.1, 14.42], [-1.84, -8.92, 16.18], [-1.9, -14.04, 16.25], [0.01, -11.07, 16.15], [-7.36, -13.18, 17.86], [-7.37, -8.76, 18.2], [-1.71, -11.0, 18.02], [-5.52, -5.86, 7.19], [-5.52, -0.52, 6.94], [-7.36, -3.79, 7.25], [-7.36, -1.54, 8.86], [-7.36, -6.68, 8.94], [-5.52, -3.7, 8.9], [-5.52, -5.84, 10.78], [-5.52, -0.8, 10.76], [-7.36, -3.69, 10.8], [0.0, -1.57, 12.59], [-7.36, -6.64, 12.59], [-5.52, -3.7, 12.59], [-5.53, -5.84, 14.43], [-5.53, -0.82, 14.47], [-0.0, -3.68, 14.46], [-0.01, -1.57, 16.43], [-7.28, -6.79, 16.3], [-5.55, -3.74, 16.36], [-5.45, -6.01, 18.17], [-5.55, -0.48, 18.61], [-7.34, -3.94, 18.11], [-3.68, -13.27, 7.19], [-3.68, -7.93, 6.94], [-5.52, -11.19, 7.25], [-5.52, -8.95, 8.86], [-5.52, -14.08, 8.94], [-3.68, -11.11, 8.9], [-3.68, -13.24, 10.78], [-3.68, -8.21, 10.76], [-5.52, -11.1, 10.8], [-5.52, -8.97, 12.59], [-5.52, -14.04, 12.59], [-3.68, -11.11, 12.59], [-3.7, -13.27, 14.41], [-3.69, -8.17, 14.38], [-5.52, -11.12, 14.42], [-5.52, -8.97, 16.2], [-5.52, -14.17, 16.3], [-3.63, -11.02, 16.17], [-3.84, -13.04, 17.95], [-3.79, -8.27, 18.09], [-5.78, -10.84, 18.51], [-5.4, -8.92, 31.54], [-4.59, -6.46, 31.44], [-0.49, -9.07, 31.23], [-7.07, -6.52, 30.57], [-2.58, -10.2, 30.13], [-1.89, -7.69, 29.96], [-5.0, -10.16, 29.45], [-4.27, -7.75, 29.07], [-7.13, -9.01, 28.63], [-6.38, -6.64, 28.16], [-2.17, -9.05, 27.92], [-1.44, -6.53, 27.52], [-4.28, -10.2, 27.01], [-3.54, -7.65, 26.61], [-6.72, -10.12, 26.34], [-5.98, -7.73, 25.92], [-1.47, -8.99, 25.45], [-0.73, -6.6, 25.01], [-3.92, -9.07, 24.74], [-3.19, -6.53, 24.33], [-6.03, -10.2, 23.84], [-5.31, -7.68, 23.46], [-1.08, -10.09, 23.14], [-0.37, -7.69, 22.67], [-3.22, -8.98, 22.26], [-2.5, -6.54, 21.87], [-5.64, -9.03, 21.47], [-4.94, -6.52, 21.29], [-0.4, -10.23, 20.57], [-6.95, -7.47, 20.13], [-3.11, -10.3, 19.88], [-2.06, -7.94, 19.81], [-5.4, -3.99, 31.54], [-4.59, -1.52, 31.44], [-0.49, -4.14, 31.23], [-7.07, -1.59, 30.57], [-2.58, -5.27, 30.13], [-1.89, -2.75, 29.96], [-5.0, -5.22, 29.45], [-4.27, -2.81, 29.07], [-7.13, -4.07, 28.63], [-6.38, -1.7, 28.16], [-2.17, -4.11, 27.92], [-1.44, -1.59, 27.52], [-4.28, -5.26, 27.01], [-3.54, -2.71, 26.61], [-6.72, -5.19, 26.34], [-5.98, -2.79, 25.92], [-1.47, -4.06, 25.45], [-0.73, -1.67, 25.02], [-3.93, -4.13, 24.75], [-3.17, -1.61, 24.28], [-6.04, -5.26, 23.83], [-5.32, -2.75, 23.44], [-1.12, -5.15, 23.16], [-0.38, -2.78, 22.68], [-3.23, -4.02, 22.31], [-2.48, -1.62, 21.75], [-5.63, -4.12, 21.42], [-4.96, -1.62, 21.23], [-0.56, -5.15, 20.65], [-6.93, -2.66, 20.09], [-3.24, -5.08, 20.0], [-2.01, -2.73, 19.46], [-5.4, -13.86, 31.54], [-4.59, -11.4, 31.44], [-0.49, -14.01, 31.23], [-7.07, -11.46, 30.57], [-2.58, -0.33, 30.13], [-1.89, -12.62, 29.96], [-5.0, -0.29, 29.45], [-4.27, -12.69, 29.07], [-7.13, -13.94, 28.63], [-6.38, -11.57, 28.16], [-2.17, -13.98, 27.92], [-1.44, -11.46, 27.52], [-4.28, -0.32, 27.01], [-3.54, -12.59, 26.61], [-6.72, -0.25, 26.34], [-5.98, -12.67, 25.92], [-1.47, -13.93, 25.45], [-0.73, -11.52, 25.04], [-3.91, -14.02, 24.76], [-3.17, -11.46, 24.34], [-6.03, -0.33, 23.88], [-5.28, -12.61, 23.46], [-1.09, -0.26, 23.13], [-0.36, -12.66, 22.79], [-3.19, -13.92, 22.34], [-2.47, -11.5, 21.92], [-5.59, -14.04, 21.57], [-4.9, -11.46, 21.22], [-0.38, -0.3, 20.61], [-6.9, -12.61, 20.36], [-3.44, -0.12, 19.97], [-1.96, -12.82, 19.94]], "largest_force_eV_per_A": 0.04}, "run_times": ["structure search with the learned potential PET-MAD and D3 (180 atoms): 199 s on 16 vCPUs (AMD EPYC).", "r²SCAN+rVV10 relaxation of a slab in our DFT code, 5 runs (84 to 180 atoms): 68 to 341 s each on 16 vCPUs (AMD EPYC, Intel Xeon).", "r²SCAN+rVV10 single point of a slab in our DFT code, 5 runs (84 to 180 atoms): 24 to 261 s each on 16 vCPUs (AMD EPYC, Intel Xeon)."]}